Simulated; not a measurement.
{"formula": "Ag3Sn", "space_group": "Pmmn", "property": "Mössbauer parameters", "of": {"nucleus": "119Sn"}, "method": {"name": "r²SCAN", "program": "dft", "known_error": "In our tests its isomer shifts missed 27 measured ones by 0.12 mm/s on average, and its splittings were typically a quarter off, and too large for tin(II)."}, "notes": ["The parameters are for atoms at rest. The splitting has the sign of eQVzz, for the excited nucleus's tabulated quadrupole moment Q of −132 mb (Stone, IAEA, INDC(NDS)-0833, 2021).", "The isomer shift is against CaSnO₃ or SnO₂, from the density at the nucleus by a straight line that is fitted to measured shifts. How well it ranks similar crystals hasn't been tested.", "Spin–orbit coupling is left out, which can move the gradients at and beside Sn. In our tests it moved some heavy elements' by next to nothing, and Bi's in Bi₂Se₃ by over half.", "The remaining notes are on the crystal's structure and ground state.", "r²SCAN puts grey tin, the reference for Sn, about 0.1 eV per atom too far below white tin, the metal (against the real difference in Mehl et al., arXiv:2010.07168). So a metal's formation energy can be about 0.1 eV too high for each Sn atom, as our fit to measured intermetallics also finds, with a wide scatter. That changes its energy above the hull only where elemental Sn is a competing phase."], "structure": {"origin_choice": 2, "cell": {"a": 4.802, "b": 6.005, "c": 5.22}, "sites": [["Ag", "2a", 0.25, 0.25, 0.1736], ["Ag", "4e", 0.25, 0.0004, 0.6623], ["Sn", "2b", 0.25, 0.75, 0.1676]], "relaxed_in": "r²SCAN", "starting_structure": "a measured one from the Crystallography Open Database"}, "values": {"sites": {"Sn": {"isomer_shift_mm_per_s": 2.12, "quadrupole_splitting_mm_per_s": -0.08, "Vzz_1e21_V_per_m2": 0.99, "asymmetry": 0.28, "Vzz_axis": "along c"}}}, "ground_state": {"method": "r²SCAN", "program": "dft", "energy_above_hull_meV_per_atom": 19, "magnetic_order": "none"}, "notes_on_the_results": {"notes": ["At Sn, a coarser mesh of k-points changes the quadrupole splitting by 0.01 mm/s.", "By Löwdin's projections, Sn's valence shell holds 1.66 s and 3.29 p electrons, of which the p orbital along the axis of Vzz holds 1.10 electrons, and the two across it 1.09 each on average. These counts move charge from anions to cations, so they compare only between sites with like neighbours, and to about 0.03 electron. So small an imbalance says little about the gradient. In a few test crystals an s electron was worth about +3.6 mm/s of shift, and a p electron −0.4."]}, "run_times": {"this_property": ["r²SCAN single point with electric field gradients, 2 runs (8 atoms): 14 s (1,260 k-points) and 28 s (2,640 k-points) on 16 vCPUs (Intel Xeon).", "r²SCAN single point (8 atoms, 560 k-points): 54 s on 4 vCPUs (Intel Xeon).", "Together these used 15 vCPU-minutes."]}}